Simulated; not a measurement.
{"formula": "CaAu2SiTe4", "space_group": "I222", "property": "surface energy and band edges", "of": {"face": "(0 1 1)", "terminations": ["half a plane of Ca, with Te at 0.83 Å beneath it as cut", "half a plane of Ca, with Te at 0.83 Å beneath it as cut"]}, "method": {"name": "r²SCAN+rVV10 on a slab", "program": "dft"}, "notes": ["The cut leaves half of one plane on each side, and a face that ends in a whole plane can have very different values.", "The slab's two sides end in the same planes, but their atoms may lie differently, so its energy and stress are their means, and any pair of numbers has one for each.", "The slab is bare and stoichiometric. A learned potential (PET-OMat) chose its cut and starting positions, from which r²SCAN+rVV10 relaxed it, with its middle held.", "The values leave out spin–orbit coupling.", "The remaining notes are on the crystal's structure and ground state.", "Without spin–orbit coupling, a narrow gap in r²SCAN+rVV10 of a compound of Sb, Te, Hg or Tl can be too wide as well as too narrow."], "caution": "Some of these results are doubtful; see the notes after them.", "structure": {"cell": {"a": 7.111, "b": 7.618, "c": 9.038}, "sites": [["Ca", "2a", 0, 0, 0], ["Au", "4h", 0.5, 0.3025, 0], ["Si", "2d", 0, 0.5, 0], ["Te", "8k", 0.2022, 0.31, 0.1677]], "relaxed_in": "r²SCAN+rVV10", "starting_structure": "a calculated one from the Alexandria database", "slab": {"atoms": 64, "thickness_A": 23.3, "surface_cell": {"a": 6.9, "b": 12.19, "gamma": 92.0}}}, "values": {"mean_surface_energy_J_per_m2": null, "ionisation_energy_eV": null, "electron_affinity_eV": null}, "ground_state": {"method": "r²SCAN+rVV10", "program": "dft", "energy_above_hull_meV_per_atom": 96, "magnetic_order": "none"}, "notes_on_the_results": {"notes": ["More than 3.5 Å below the face, neighbouring atoms move 0.9 Å against each other as the slab relaxes, so it may no longer be a piece of this crystal. So its figures are unreliable, and none is given as a value.", "The cut breaks 4.8 Ca–Te (3.15 Å) bonds per nm², besides 4.8 Au–Te (3.44 Å) and 4.8 Ca–Te (3.95 Å) contacts, for the two new faces together."], "on_the_method": {"known_error": "None applies, since it gives no value."}}, "run_times": {"this_property": ["The learned potential PET-OMat, first guess at the structure, which DFT may not use (8 atoms): 12 s on 4 vCPUs (AMD EPYC).", "The learned potential PET-OMat, screening and relaxations of candidate slabs, 4 runs (at most 128 atoms): from 80 s (1 face) to 4.0 min (12 faces) on 16 vCPUs, summing to 9.2 min.", "r²SCAN+rVV10 relaxation in a fixed cell, 6 runs (cell with vacuum): from 53 s (48 atoms, 6 k-points, 8 steps) to 3.0 min (64 atoms, 8 k-points, 9 steps) on 16 vCPUs, summing to 12 min.", "r²SCAN+rVV10 single point, 10 runs: from 12 s (16 atoms, 84 k-points) to 2.3 min (48 atoms, 12 k-points, cell with vacuum) on 16 vCPUs, summing to 11 min.", "r²SCAN+rVV10 single point with band energies, 3 runs (64 atoms, cell with vacuum): from 2.4 min (12 k-points, bands at 14 k-points) to 6.4 min (15 k-points, bands at 17 k-points) on 16 vCPUs, summing to 12 min.", "r²SCAN+rVV10 single point with band energies, 2 runs (8 atoms, bands at 1 k-point): 8 s (4×4×4 k-mesh) and 10 s (96 k-points) on 4 vCPUs (AMD EPYC).", "HSE06 single point (8 atoms, 4×4×4 k-mesh): 18 s on 16 vCPUs (AMD EPYC).", "Together these used 12 vCPU-hours.", "These runs were for 3 cuts of its faces together."]}}